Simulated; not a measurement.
{"formula": "RbSbBrF3", "space_group": "P-1", "property": "surface energy and band edges", "of": {"face": "(0 0 1)", "termination": "F, with Rb at 0.52 Å beneath it as cut"}, "method": {"name": "r²SCAN on a slab, with HSE06 for the band edges that are marked so", "program": "dft", "known_error": "In our tests on ten faces, ionisation energies were on average 0.4 eV off in HSE06 and 0.8 in r²SCAN, and up to 1.1 and 1.7 too low (MgO), and seven faces' affinities 0.3 and 0.4 eV off on average, and up to 0.9 and 1.2; the surface energy is untested."}, "notes": ["The cut breaks 17.9 Rb–F (2.91 to 3.06 Å) bonds per nm², for the two new faces together.", "The slab is bare and stoichiometric. A learned potential (PET-OMat) chose its cut and starting positions, from which r²SCAN relaxed it, with its middle held. A reconstruction may have been missed.", "The values leave out spin–orbit coupling.", "The remaining notes are on the crystal's structure and ground state.", "The gap of a halide in r²SCAN is typically 25 to 35% too narrow, by our tests."], "values": {"surface_energy_J_per_m2": 0.19, "ionisation_energy_eV": 6.22, "electron_affinity_eV": 2.02, "ionisation_energy_hse06_eV": 6.69, "electron_affinity_hse06_eV": 1.92, "gap_at_face_eV": 4.19, "tensile_surface_stress_averaged_over_directions_N_per_m": 0.1, "outer_atoms_move_out_from_slab_middle_A": {"F": -0.04}}, "structure": {"cell": {"a": 4.494, "b": 7.7, "c": 8.97, "alpha": 110.45, "beta": 100.04, "gamma": 104.07}, "sites": [["Rb", "2i", 0.0148, 0.189, 0.3504], ["Sb", "2i", 0.314, 0.6608, 0.2078], ["Br", "2i", 0.437, 0.2675, 0.0714], ["F", "2i", 0.2209, 0.2584, 0.6988], ["F", "2i", 0.305, 0.6232, 0.415], ["F", "2i", 0.3962, 0.9446, 0.3189]], "relaxed_in": "r²SCAN", "starting_structure": "a measured one from the Crystallography Open Database", "slab": {"atoms": 36, "thickness_A": 24.2, "surface_cell": {"a": 4.49, "b": 7.7, "gamma": 104.1}}}, "ground_state": {"method": "r²SCAN", "program": "dft", "energy_above_hull_meV_per_atom": 0, "magnetic_order": "none"}, "notes_on_the_results": {"notes": ["Another cut of this face gives 0.16 J/m²."]}, "run_times": {"this_property": ["The learned potential PET-OMat, first guess at the structure, which DFT may not use (12 atoms): 15 s on 4 vCPUs (AMD EPYC).", "The learned potential PET-OMat, screening and relaxations of candidate slabs, 3 runs (at most 128 atoms): from 40 s (1 face) to 6.5 min (14 faces) on 16 vCPUs (AMD EPYC), summing to 8.3 min.", "r²SCAN relaxation in a fixed cell, 10 runs (cell with vacuum): from 8 s (24 atoms, 12 k-points, 6 steps) to 56 s (36 atoms, 6 k-points, 7 steps) on 16 vCPUs, summing to 3.5 min.", "r²SCAN single point, 11 runs (cell with vacuum): from 5 s (24 atoms, 15 k-points) to 37 s (60 atoms, 9 k-points) on 16 vCPUs, summing to 2.0 min.", "r²SCAN single point, 7 runs: from 9 s (12 atoms, 45 k-points) to 26 s (24 atoms, 6 k-points, cell with vacuum) on 4 vCPUs (Intel Xeon), summing to 2.0 min.", "r²SCAN single point with band energies, 5 runs (cell with vacuum): from 22 s to 79 s (both of those: 36 atoms, 15 k-points, bands at 35 k-points) on 16 vCPUs, summing to 3.9 min.", "r²SCAN single point with band energies, 2 runs (12 atoms, bands at 1 k-point): 7 s (24 k-points) and 10 s (40 k-points) on 4 vCPUs (Intel Xeon).", "HSE06 single point with band energies (12 atoms, 24 k-points, bands at 5 k-points): 9 s on 16 vCPUs (AMD EPYC).", "HSE06 single point, 5 runs (cell with vacuum): from 15 s (24 atoms, 6 k-points) to 74 s (36 atoms, 4 k-points) on 16 vCPUs, summing to 2.4 min.", "Together these used 5.6 vCPU-hours.", "These runs were for 5 cuts of its faces together."]}}